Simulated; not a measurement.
{"material": "amorphous Si₄₀Ge₂₈W₂₄Ti₈ oxide", "nominal_atomic_percent": {"Ge": 8.64, "O": 69.14, "Si": 12.35, "Ti": 2.47, "W": 7.41}, "how_its_cells_were_made": "The learned potential PET-MAD-S 1.6 cooled 6 melts of about 101 atoms (starting temperature 3700 to 4200 K) at 81 to 92 K/ps, with its pressure corrected to DFT's, to 45% of their starting temperature, and then to 300 K in a few ps. VASP, in r²SCAN+rVV10 without spin, then relaxed each glass's atoms and volume at 0 K. Springs kept the hot anions from pairing. So fast a quench leaves more disorder than a real glass has, and the composition may really crystallise or unmix.", "cell": "Number 4 of 6. One cell's values scatter about the glass's.", "atoms_in_the_cell": {"Ge": 9, "O": 72, "Si": 13, "Ti": 2, "W": 8}, "structure": {"method": "A learned potential's quench, last relaxed in r²SCAN+rVV10 by our DFT code.", "cubic_cell_side_angstrom": 12.031, "positions_angstrom": {"Ge": [[7.09, 3.0, 6.33], [5.96, 7.67, 9.24], [8.55, 0.87, 4.62], [9.3, 9.83, 5.4], [3.91, 3.26, 11.07], [5.38, 0.06, 3.77], [9.87, 4.34, 10.11], [2.32, 4.21, 6.13], [9.91, 8.63, 2.44]], "O": [[10.43, 4.87, 8.55], [4.32, 7.2, 8.9], [10.5, 3.23, 1.5], [8.16, 1.66, 6.13], [7.01, 6.23, 9.52], [2.1, 7.54, 2.18], [11.54, 8.23, 11.93], [5.36, 10.35, 3.64], [2.38, 1.59, 2.0], [11.95, 1.48, 2.85], [9.64, 5.82, 4.53], [1.9, 6.48, 0.04], [2.34, 3.78, 11.71], [6.56, 8.51, 7.85], [1.7, 9.48, 11.72], [3.6, 9.62, 1.74], [9.78, 5.77, 11.21], [3.32, 5.38, 6.94], [3.38, 4.8, 9.95], [11.23, 3.86, 3.9], [8.19, 4.01, 10.21], [11.96, 6.43, 10.04], [3.16, 5.14, 2.0], [4.29, 3.07, 3.06], [4.76, 5.52, 4.07], [2.84, 2.53, 6.35], [0.72, 4.54, 6.73], [4.8, 0.62, 2.24], [8.92, 8.18, 11.45], [0.37, 1.91, 0.31], [10.18, 8.24, 9.17], [2.42, 4.44, 4.41], [1.75, 0.32, 10.24], [11.57, 10.94, 10.78], [5.43, 2.71, 5.96], [7.61, 9.44, 5.66], [5.14, 7.85, 2.9], [7.04, 0.54, 3.83], [5.15, 4.89, 8.37], [7.18, 3.28, 8.04], [5.63, 3.8, 10.75], [4.36, 11.26, 9.94], [0.21, 9.63, 8.47], [0.54, 5.34, 2.23], [0.24, 6.52, 4.66], [7.64, 4.36, 5.43], [1.93, 6.16, 8.89], [10.49, 2.9, 10.86], [4.34, 0.8, 7.59], [3.69, 2.04, 9.83], [0.08, 4.58, 11.83], [11.52, 0.41, 8.39], [10.2, 9.46, 6.83], [9.43, 1.92, 3.57], [11.69, 7.22, 7.34], [4.12, 7.86, 11.73], [9.5, 11.5, 4.99], [7.19, 6.41, 3.84], [8.28, 8.6, 1.87], [9.99, 8.85, 4.17], [0.75, 3.95, 9.38], [6.44, 8.64, 10.61], [6.75, 6.7, 0.56], [10.75, 9.92, 1.62], [7.98, 6.86, 6.31], [4.28, 0.57, 5.01], [10.61, 7.01, 2.33], [4.45, 2.41, 0.47], [0.85, 11.56, 1.26], [6.08, 9.54, 1.12], [5.62, 7.66, 5.49], [2.12, 11.39, 8.08]], "Si": [[5.09, 9.38, 2.39], [6.93, 8.13, 6.34], [3.68, 4.53, 3.41], [0.91, 1.1, 1.61], [5.64, 6.86, 4.06], [1.85, 6.01, 1.63], [10.77, 2.59, 2.98], [8.13, 5.84, 5.04], [3.95, 1.95, 1.92], [11.11, 8.63, 7.85], [11.41, 3.15, 0.14], [3.61, 5.74, 8.52], [4.21, 1.67, 6.21]], "Ti": [[0.08, 5.58, 8.07], [0.01, 10.24, 0.35]], "W": [[6.59, 4.43, 9.37], [7.24, 8.29, 0.27], [3.37, 0.34, 9.15], [11.26, 5.74, 3.57], [2.78, 8.39, 0.61], [10.52, 7.41, 10.78], [0.52, 11.36, 9.18], [1.47, 5.03, 10.56]]}}, "density": {"method": "The volume that VASP's r²SCAN+rVV10 gave after the learned potential's quench.", "known_error": "It was 4% from the measured density (root mean square) in 45 oxide glasses and dense films.", "g_per_cm3": 3.56}, "thermal_conductivity": {"method": "Calculated by the harmonic theory of Allen and Feldman, in r²SCAN+rVV10 without spin, by our plane-wave PAW DFT code. That relaxed the cell's atoms again at its volume, to 0.003 eV/Å, and found its force constants by perturbation theory, at 500 eV and Γ. They were interpolated to 4×4×4 wavevectors, with the long-ranged forces of the Born charges. A mode's diffusivity sums its couplings to the others by the heat flux, and we gave that sum's delta function a Gaussian's standard deviation of 1.2 meV, which is four spacings of the lower half of the modes. The modes have Bose–Einstein statistics, and the structure is frozen at every temperature. Anharmonicity, the long free paths of sound waves, any electrons' heat and a film's interfaces are left out.", "known_error": "It usually reads low, and it failed its check on films. For about 55 bulk oxide glasses at room temperature, it gave a median 0.8 of the measured value, and 0.65 to 1.1 for eight in ten. About a quarter of those were measured as diffusivities, which we multiplied by our own heat capacities. For 19 oxide and nitride films the median was 0.8 too, but that range was 0.5 to 1.6, and it predicted the changes between one laboratory's films no better than assuming none. In–Zn and In–Ga–Zn oxides read 0.45 to 0.75, and no oxide of Hf or Zr could be checked. Other temperatures are nearly unchecked, and the cold values can be much lower still, as Si₃N₄'s was at 100 K.", "at_300_k_w_per_m_k": 0.536, "along_x_y_and_z_at_300_k_w_per_m_k": [0.585, 0.497, 0.525], "by_temperature_w_per_m_k": {"100 K": 0.314, "150 K": 0.404, "200 K": 0.462, "250 K": 0.504, "300 K": 0.536, "400 K": 0.581, "500 K": 0.609, "600 K": 0.628}}, "dielectric_response": {"method": "Perturbation theory in r²SCAN+rVV10 by our DFT code, on a shifted 2×2×2 mesh, with the ions' part from the harmonic modes at Γ. One soft mode can dominate that part in a cell.", "known_error": "These weren't themselves checked against measurements. In 356 oxide cells both constants were a median 2% above those of a method in VASP, whose static constant erred by about 25% against measured oxides. That one was 1.6 to 1.8 times too high for five of nine films with much La or Zr, and only 0.4 to 0.6 of the four highest measured constants, those of Nb₂O₅, SrTa₂O₆, LaLuO₃ and a bismuth borate.", "electronic_dielectric_constant": 2.63, "static_dielectric_constant": 6.04, "mean_born_charges_e": {"Ge": 3.68, "O": -1.75, "Si": 3.48, "Ti": 4.17, "W": 4.87}}, "run_times": ["r²SCAN+rVV10 relaxation, perturbation theory with a field and Allen–Feldman sums in our DFT code (104 atoms): 1,637 s on 16 vCPUs (AMD EPYC)."]}